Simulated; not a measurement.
{"film": "CuAl2", "face": "θ-CuAl₂(001)", "precursor": "Cu(acac)2", "co_reactants": ["Al(CH3CH(CH2)CH3)3"], "abbreviations": {"CH3CH(CH2)CH3": "isobutyl, C4H9", "Hacac": "acetylacetone (enol), C5H8O2", "acac": "acetylacetonate, C5H7O2"}, "about": "A calculated cycle of thermal atomic layer deposition (ALD), in growth on one face of the film itself, so it says nothing of nucleation on another material. Its values are calculated, and use a measurement only where they say so. The precursor and the process may never have been tried, and volatility wasn't calculated. * marks an adsorbed species, (g) a gas and (s) a solid. Formulas show which atoms are joined, and no multiple bonds.", "caveat": "In rev-vdW-DF2's tests of this slab with Cl, CO and an adatom, a finer k-mesh than the energies' moved an energy of adsorption by up to 0.07 eV (5.8%), a wider cell (where the site was the same) by 0.02 eV (1.8%), and more held layers by 0.10 eV (8.0%), where the percentages are of those energies' mean size. The film is taken to be this form of the crystal, though it may grow in another, or be amorphous.", "series": ["Thermal ALD on θ-CuAl₂(001) with Al(CH3CH(CH2)CH3)3, in which the metal's precursor changes", "Thermal ALD on θ-CuAl₂(001) from Cu(acac)2, in which the co-reactant changes", "Thermal ALD from Cu(acac)2 and Al(CH3CH(CH2)CH3)3, in which the film or its face changes"], "conditions": "Cu(acac)2 at 10 Pa for 2 s, then Al(CH3CH(CH2)CH3)3 at 100 Pa for 10 s, each followed by 5 s in vacuum.", "method": {"slab": "The slab was cut from the crystal at rev-vdW-DF2's lattice (a = 6.044, c = 4.870 Å), and is 7.1 Å thick, with its lowest 55% of atoms held and Al outermost. In rev-vdW-DF2 it had the lowest surface energy of 29 endings of 9 low-index faces that aren't polar, each in its smallest cell, at chemical potentials midway between those of the film's equilibria with its two neighbouring solids.", "dft": "Plane-wave PAW DFT in our DFT code. Each adsorbed fragment and each step was calculated alone on a slab about 11 to 14 Å wide. Learned potentials proposed poses and paths, and rev-vdW-DF2 gave the structures and the adsorbates' harmonic vibrations. r²SCAN+rVV10, optB88-vdW and RPBE are single points on those. optB88-vdW is close kin to rev-vdW-DF2, so their agreement shows little. RPBE has no dispersion, and can leave a molecule unbound on those structures, which acts as a false barrier to its landing, so its kinetics means little for bulky precursors.", "network": "The steps were listed by rule: the loss of each ligand, the scissions of small fragments, chosen transfers of H and of ligands, and the ways to volatile products. A step outside that list may be faster. A metal complex or silane that any of our cycles doses is taken only in the pose in which it lands, even where a step makes it on the face. Some have a form that is lower by 0.2 to about 2 eV, so such a step can be far too slow. A larger ligand breaks down only by the one or two routes that a rough search with the learned potential PET-MAD found easiest, and takes H in one order. That choice matters: for one Ru precursor, adding other cycles' carbon fragments cut the growth 7 to 600 times, and the precursor's own deposition thousands of times. The co-reactant by itself runs on all this cycle's steps, which depend on the precursor's ligands, so its own deposit, and whether growth counts as self-limited, can differ greatly between cycles on one face.", "rates": "Harmonic transition-state theory, on the adsorbates' own modes less a saddle's lowest, with those under 50 cm⁻¹ raised to that, and ideal gases with their full entropy. There's no tunnelling, and equivalent paths count once. Diffusion and a molecule's landing in its adsorbed state are assumed to have no barrier. An atom joins or leaves a solid, with no barrier, as a bare adatom. On a flat face a lone one usually lies well above the solid, so the last ligand may leave more easily at a real step or island. A metal atom can also do so with one of the face's O, as at a kink, and in a further run with one halogen. Either can give etching, which may or may not be real. Where DFT's layers of a compound film's own elements, or of Al or Zn, gather into islands, atoms also pass straight between those and the solids, which can speed etching as well as growth, though a step's values are a lone adatom's. Other atoms first have to leave theirs.", "simulation": "Our own mean-field rate equations, with 15 sites a nm² and nothing fitted to measurements, ran from the clean face for up to 100 cycles. Residues can go on building up for thousands, so even a growth that isn't marked as still changing may later fall, or stop. By-products never return, one with a metal, Si or B but no C or H leaves no faster than its vapour pressure in that functional allows (where it isn't also a reactant, and the calculated solids and 100 Pa of O2 can make it up; RPBE's is often many powers of ten above the others', and can give false etching), and the face keeps its structure. In a cycle, residues stay on top and block the face, and a solid that their chemical potentials favour is only noted. The precursor was also run by itself, on the steps that all its cycles on this face share, and once more with its metal's carbides, nitrides, oxides and phosphides free to grow and one atomic layer of the film within reach. Any carbon of its own can also become graphite, with no barrier, in a third such run, and in no other. In those three its own O, and its N except on a nitride, are crowded as its other fragments are. No other solid has a surface of its own, so the model can miss the growth of an oxide that ends a real window. The cycles ended sooner only where they repeated exactly, or were very slow to integrate. Any others are marked as still changing if their deposit varied by over 5% plus 0.005 atoms a nm² in the last 30, unless they swing. A swing's mean can depend on the time steps. The metal and each calculated compound of the film's two elements can grow, with no barrier to nucleation or to mixing, though a bare metal atom reaches a compound only through its pure solid, and one atomic layer of the earlier film can react in each cycle, or in the whole of a reactant's run by itself. Many windows rest on that depth. Bare foreign adatoms that are under 1e-20 a site name no solid, unless the face also holds islands of them, or bare carbon chains.", "crowding": "A fragment's binding weakens as in DFT's layers of it, or of one with the same two or more atoms other than H, and steeply beyond the densest, which a small cell can make too sharp for a large ligand. Any other, and NH3, is raised by the layer's spreading pressure times its van der Waals footprint, and if it's volatile by at most its binding. Any attraction in DFT's layers is left out, unless single atoms gather into islands. A gas with a calculated vapour pressure counts as volatile above 1e-4 Pa, a sharp switch that can itself start or stop the growth. Only this cycle's own layers lend their curves, so another cycle on this face may crowd the same fragment differently. A molecule that may lie on top of the layer takes almost no room, so one that evaporates slowly can pile up past a layer. A metal complex's saddle is raised as its reactants are, and any other by the mean of its two sides. There are no hydrogen bonds between unlike species, so NH3 and H2O are hindered too much. In 5678 of our rev-vdW-DF2 calculations of a fragment or a saddle in a layer of another, made after this rule was chosen, the mean rise was 0.52 eV, and 0.80 eV by this rule, whose mean error was 0.50 eV (77% of the rises' mean size). 40% of those layers were of O, CO, Cl or F, and 75% on pure metals. A full layer can jam, since a step's products need their whole size in it, which can give a false lack of growth. Growth can be very sensitive to those sizes: making one residue 7% smaller cut one cycle's a hundredfold, and giving fragments that differ only in H their own sizes, in place of one, moved some onsets by over 200 K, in several functionals alike. The model also assumes that H crowds only H, that bare metal atoms crowd only each other, that a co-reactant's own O, N, halogen, Si, B, Al or Zn species crowd only each other (but for O beside a halide or oxide precursor), and that all the rest crowd each other. In DFT's layers those groups do crowd each other. The assumption stands in for a real layer's defects and for reactions on top of it, so the groups' amounts can add up to more than a real face holds. One further run has a single group. Where a layer was calculated in two cells, and its lone fragment binds more strongly in the wider one than in the narrower, that gain is left out, as is any smaller repulsion."}, "checks_against_measurements": ["This model missed our pass mark against published processes (70% of each outcome right, and temperatures within 50 K, better than guessing their median and 75% in order). So did an earlier version, whose cases guided its changes. It ran at its own doses, on flat faces, and is fitted to no case, but wasn't built blind to any. Growth counted, self-limited or not, at any temperature that the paper tried, unless one foreign solid stayed favoured. The figures are rev-vdW-DF2's. Its new cases are too few for a pass. Of 6 processes that grew the metal, it grew it in 3, but all of those are just old cases with one more dose. In 6 that grew an oxide or a nitride, it grew no metal, but nothing else either. For 7 precursors, its temperatures of decomposition were a mean 219 K from the published ones (42% of the absolute temperature; +162 K with its sign), or 120 K (23%; +40 K) if their carbon can become graphite, against 85 K for guessing their median. Many of the published ones are only upper bounds, and one is disputed. On the old cases, which are no test of the changes, it grew the metal in 19 of the 24 that did (RPBE in 4, and rev-vdW-DF2 in 2 if every adsorbate crowds every other), and wrongly in 3 of the 11 that didn't. It was off by 78 K (16%; +58 K) in 18 lowest reported temperatures of growth, against 47 K for guessing, and by 267 K (50%; +255 K) in 8 of decomposition, or 126 K (24%; +37 K) with graphite, against 86 K. Temperatures outside 50 to 650 °C count as those ends, and without graphite 9 of the 15 precursors didn't decompose below 650 °C. Most of the processes that grew the metal burn the ligands of Ru, Rh or Ir, and none confirms the model's growth from a chloride, or of a silicide or an aluminide.", "Against the tabulated enthalpies of 26 whole reactions of 12 precursors (halides, carbonyls and RuO₄), for each molecule of precursor, the mean absolute error was 1.57 eV (47% of the mean size) in rev-vdW-DF2, 1.59 (47%) in r²SCAN+rVV10, 1.94 (57%) in optB88-vdW and 1.76 (52%) in RPBE. Every one was too far uphill in every method, so the methods' spread doesn't show this error. VASP repeated three of them in all but RPBE, and was a further 0.05 to 0.36 eV uphill (2% to 13% of the error). In rev-vdW-DF2, 93 differences between them of over 0.3 eV (5.1 on average) were 15% off, and 95% had the right sign. So rev-vdW-DF2 missed our pass mark (0.5 eV and 15%). For 3 that burn two precursors' ligands, the mean absolute error was 5.53 eV (8.9% of the mean size) in rev-vdW-DF2, 4.46 (7.1%) in r²SCAN+rVV10, 5.67 (9.1%) in optB88-vdW and 4.88 (7.8%) in RPBE. So rev-vdW-DF2 missed our pass mark (the same).", "Against 15 barriers of small molecules on Ru, Rh, Ir and NiAl, derived from measurements (three are those of functionals that match molecular beams, one of them RPBE), the mean absolute error was 0.41 eV (46% of the mean size) in rev-vdW-DF2, 0.50 (55%) in r²SCAN+rVV10, 0.35 (39%) in optB88-vdW and 0.16 (18%) in RPBE. On average rev-vdW-DF2 put the 7 from the gas 0.56 eV (77%) too low, the 5 splittings on the surface 0.29 eV (31%) too low and the 3 recombinations 0.28 eV (22%) too high. In rev-vdW-DF2, 29 differences between them of over 0.2 eV (0.87 on average) were 58% off, and 86% had the right sign. So rev-vdW-DF2 missed our pass mark (0.2 eV and 25%, with differences under 50% off and 85% right in sign). RPBE met it. Trends between faces are barely tested. No measured case had a halogen, a precursor or a large ligand, or was on Mo or a silicide.", "Against 9 binding energies of H, O and small molecules on Ru, Rh and Ir, derived from measurements, the mean absolute error was 0.33 eV (29% of the mean size) in rev-vdW-DF2, 0.49 (43%) in r²SCAN+rVV10, 0.33 (29%) in optB88-vdW and 0.29 (25%) in RPBE. In rev-vdW-DF2, all of them were too strong. RPBE's error is mostly that of NH₃ and two alkanes, which it binds too weakly or not at all. In rev-vdW-DF2, 7 differences between them of over 0.2 eV (0.61 on average) were 25% off, and 100% had the right sign. So rev-vdW-DF2 missed our pass mark (0.2 eV and 25%, with differences under 50% off and 85% right in sign). Trends between faces are barely tested. No measured case had a halogen, a precursor or a large ligand, or was on Mo or a compound."], "this_network": {"fragments": 82, "steps": {"with a saddle": 110, "with no saddle on their lowest proposed path": 1, "dropped, since a fragment of theirs falls apart by itself": 1}, "layers": 14}, "how_steps_are_given": "Each functional's list is the reaction energy and the barrier (electronic, in eV), and log10 of the rate constant per second at 200, 300 and 400 °C. All are for the bare face, and count from reactants that lie apart, so crowding changes them. A rate is the constant times each reactant's coverage, and a landing's is for one site at its dose's pressure. The bonds and the prefactor are rev-vdW-DF2's, and the prefactor goes with the electronic barrier at 300 °C. The lists of fastest steps rank only scissions, chosen transfers and desorption, and not additions or most other reverse steps, which may be faster.", "cycle": {"simulation": "rev-vdW-DF2's at 400 °C", "outcome": "no growth of CuAl2, with solid C favoured; the co-reactant by itself, from the clean face, goes on depositing its own metal", "route": "A closed route for one unit of film, which doesn't run at any useful rate. It's pieced together from the commonest steps in any of that simulation's cycles, with a preference for taking up a co-reactant and for ordinary by-products.", "net": {"reaction": "2 Al(CH3CH(CH2)CH3)3(g) + Cu(acac)2(g) → CuAl2(s) + 3/2 CH3CHCHC(CH3)O(g) + 6 CH3C(CH2)CH3(g) + 5/2 CO(g) + 4 H2(g)", "electronic energy, and free energy at 200, 300 and 400 °C with each gas at 1 bar, in eV": {"rev-vdW-DF2": [6.77, -2.42, -4.06, -5.7], "r²SCAN+rVV10": [7.92, -1.27, -2.91, -4.55], "optB88-vdW": [6.97, -2.21, -3.85, -5.5], "RPBE": [4.62, -4.57, -6.21, -7.85]}, "agreement": "The functionals agree on the sign at 300 °C, where they differ by up to 3.30 eV, or 78% of its mean size.", "by_other_methods": {"about": "Enthalpy at 298 K, partly from measurement. The gases and the solid's free atoms are in each method, in Gaussians, with rev-vdW-DF2's vibrations. The atoms condense by their elements' measured enthalpies of sublimation (CRC Handbook, 2000), and a compound forms from its elements in rev-vdW-DF2. It has no spin–orbit coupling, whose lowering of a heavy atom would put deposition further downhill. No rate or simulation uses it. Against the tabulated enthalpies of 12 reductions of gaseous halides and oxides by H₂, the mean absolute error was 0.46 eV (20% of the mean size) in ωB97M-V, 0.55 (23%) in ωB97M(2) and 0.35 (15%) in CCSD(T). So ωB97M-V missed our pass mark (0.5 eV and 15%). On the 26 reactions by which the slabs' methods were checked, the mean absolute error was 0.72 eV (21% of the mean size) in ωB97M-V, 0.85 (25%) in ωB97M(2) and 0.32 (9.4%) in CCSD(T). On the 3 that burn ligands, the mean absolute error was 1.68 eV (2.7% of the mean size) in ωB97M-V, 1.68 (2.7%) in ωB97M(2) and 0.32 (2.1%) in CCSD(T) (on the 1 that gave a value). No scored case had Rh or Ir.", "enthalpy_at_25_°C_eV": {"ωB97M-V": 5.85, "ωB97M(2)": 5.54}}}, "doses": [{"dose": "Cu(acac)2", "sum": "2/7 CuAl2(s) + Cu(acac)2(g) → 1/7 Cu9Al4(s) + 3/2 CH3CHCHC(CH3)O(g) + 3/2 CO(g) + H2(g) + 1/2 C2* + O*", "steps": [{"step": "Cu(acac)2(g) → Cu(acac)2*", "rev-vdW-DF2": [-4.62, 0.0, 3.7, 3.7, 3.6], "r²SCAN+rVV10": [-4.73, 0.0, 3.7, 3.7, 3.6], "optB88-vdW": [-4.96, 0.0, 3.7, 3.7, 3.6], "RPBE": [-2.21, 0.0, 3.7, 3.7, 3.6]}, {"step": "Cu(acac)2* → Cu(acac)* + acac*, with no saddle by assumption", "note": "Many starts of Cu(acac)2* fell apart as they relaxed on the learned potential PET-MAD, so the simulation lets it split and rejoin with no saddle, beside any path that has one. DFT didn't test that.", "reaction_energy_eV": {"rev-vdW-DF2": -1.49, "r²SCAN+rVV10": -1.41, "optB88-vdW": -1.62, "RPBE": -1.33}}, {"step": "Cu(acac)* → Cu* + acac*", "rev-vdW-DF2": [-0.25, 0.25, 10.2, 10.6, 11.0], "r²SCAN+rVV10": [-0.4, 0.32, 9.5, 10.1, 10.5], "optB88-vdW": [-0.21, 0.32, 9.5, 10.1, 10.5], "RPBE": [-0.21, 0.23, 10.5, 10.9, 11.2], "bonds_at_the_saddle": "Cu–O 3.19 Å", "log10_prefactor": 12.9}, {"step": "acac* → CH3CCHC(CH3)O* + O*", "times": "2", "rev-vdW-DF2": [-1.26, 0.16, 11.9, 12.2, 12.4], "r²SCAN+rVV10": [-1.34, 0.15, 12.0, 12.3, 12.5], "optB88-vdW": [-1.3, 0.14, 12.2, 12.4, 12.6], "RPBE": [-1.32, 0.07, 12.9, 13.0, 13.1], "bonds_at_the_saddle": "C–O 1.92 Å", "log10_prefactor": 13.6}, {"step": "CH3CCHC(CH3)O* → CH3CCHCCH3* + O*", "times": "1/2", "rev-vdW-DF2": [-1.26, 0.32, 10.3, 10.8, 11.2], "r²SCAN+rVV10": [-1.27, 0.38, 9.7, 10.3, 10.8], "optB88-vdW": [-1.4, 0.19, 11.7, 12.0, 12.2], "RPBE": [-1.22, 0.32, 10.3, 10.8, 11.2], "bonds_at_the_saddle": "C–O 2.04 Å", "log10_prefactor": 13.6}, {"step": "CH3CCHCCH3* → CH3CCHCCH2* + H*", "times": "1/2", "rev-vdW-DF2": [0.12, 1.14, 2.0, 3.9, 5.2], "r²SCAN+rVV10": [0.16, 1.11, 2.4, 4.2, 5.5], "optB88-vdW": [0.07, 1.17, 1.8, 3.7, 5.0], "RPBE": [0.11, 1.24, 1.0, 3.1, 4.5], "bonds_at_the_saddle": "C–H 1.87 Å", "log10_prefactor": 14.0}, {"step": "CH3CCHCCH2* → CH2CCHCCH2* + H*", "times": "1/2", "rev-vdW-DF2": [0.58, 1.03, 2.9, 4.5, 5.7], "r²SCAN+rVV10": [0.68, 1.08, 2.4, 4.1, 5.4], "optB88-vdW": [0.55, 1.03, 2.9, 4.5, 5.7], "RPBE": [0.72, 1.17, 1.4, 3.3, 4.7], "bonds_at_the_saddle": "C–H 1.79 Å", "log10_prefactor": 13.6}, {"step": "CH2CCHCCH2* → CH2CCHCCH* + H*", "times": "1/2", "rev-vdW-DF2": [0.7, 1.12, 2.8, 4.7, 6.0], "r²SCAN+rVV10": [0.72, 1.2, 1.9, 3.9, 5.4], "optB88-vdW": [0.63, 1.11, 2.9, 4.7, 6.0], "RPBE": [0.68, 1.17, 2.2, 4.2, 5.6], "bonds_at_the_saddle": "C–H 1.78 Å", "log10_prefactor": 14.5}, {"step": "CH2CCHCCH* → CH2CCHC* + CH*", "times": "1/2", "rev-vdW-DF2": [-0.34, 1.11, 2.0, 3.9, 5.3], "r²SCAN+rVV10": [-0.5, 0.94, 3.8, 5.4, 6.6], "optB88-vdW": [-0.37, 1.16, 1.5, 3.5, 5.0], "RPBE": [-0.27, 1.29, 0.0, 2.3, 4.0], "bonds_at_the_saddle": "C–C 2.15 Å", "log10_prefactor": 13.7}, {"step": "CH2CCHC* → CHCCHC* + H*", "times": "1/2", "rev-vdW-DF2": [0.85, 1.35, 0.5, 2.7, 4.3], "r²SCAN+rVV10": [1.08, 1.64, -2.6, 0.2, 2.1], "optB88-vdW": [0.76, 1.28, 1.3, 3.4, 4.9], "RPBE": [0.86, 1.27, 1.3, 3.4, 4.9], "bonds_at_the_saddle": "C–H 1.83 Å", "log10_prefactor": 14.6}, {"step": "CHCCHC* → CHCCC* + H*", "times": "1/2", "rev-vdW-DF2": [0.23, 1.17, 2.5, 4.4, 5.8], "r²SCAN+rVV10": [0.08, 1.14, 2.7, 4.6, 6.0], "optB88-vdW": [0.18, 1.18, 2.3, 4.2, 5.6], "RPBE": [0.16, 1.15, 2.6, 4.6, 5.9], "bonds_at_the_saddle": "C–H 1.47 Å", "log10_prefactor": 14.7}, {"step": "CHCCC* → CCC* + CH*", "times": "1/2", "rev-vdW-DF2": [0.15, 1.67, -3.9, -0.9, 1.2], "r²SCAN+rVV10": [0.2, 1.8, -5.3, -2.1, 0.2], "optB88-vdW": [-0.06, 1.6, -3.2, -0.3, 1.7], "RPBE": [0.06, 1.68, -4.0, -1.0, 1.1], "bonds_at_the_saddle": "C–C 2.11 Å", "log10_prefactor": 13.8}, {"step": "CCC* → C2* + C*", "times": "1/2", "rev-vdW-DF2": [0.06, 1.35, -0.6, 1.8, 3.5], "r²SCAN+rVV10": [0.17, 1.43, -1.4, 1.2, 3.0], "optB88-vdW": [0.09, 1.43, -1.4, 1.2, 3.0], "RPBE": [0.15, 1.42, -1.3, 1.3, 3.0], "bonds_at_the_saddle": "C–C 1.97 Å", "log10_prefactor": 13.7}, {"step": "CH* → C* + H*", "rev-vdW-DF2": [1.11, 2.21, -8.6, -4.7, -2.0], "r²SCAN+rVV10": [1.32, 2.46, -11.2, -6.9, -3.9], "optB88-vdW": [1.06, 2.19, -8.4, -4.6, -1.9], "RPBE": [1.08, 2.26, -9.1, -5.2, -2.4], "bonds_at_the_saddle": "C–H 1.74 Å", "log10_prefactor": 14.7}, {"step": "CH3CCHC(CH3)O* + H* → CH3CHCHC(CH3)O*", "times": "3/2", "rev-vdW-DF2": [-0.28, 0.86, 3.9, 5.4, 6.5], "r²SCAN+rVV10": [-0.45, 0.91, 3.4, 5.0, 6.2], "optB88-vdW": [-0.19, 0.88, 3.7, 5.2, 6.3], "RPBE": [-0.28, 0.99, 2.5, 4.3, 5.5], "bonds_at_the_saddle": "C–H 1.52 Å", "log10_prefactor": 13.0}, {"step": "CH3CHCHC(CH3)O* → CH3CHCHC(CH3)O(g)", "times": "3/2", "rev-vdW-DF2": [2.37, 2.37, -5.7, -1.4, 1.6], "r²SCAN+rVV10": [2.66, 2.66, -8.8, -4.0, -0.6], "optB88-vdW": [2.46, 2.46, -6.7, -2.2, 0.9], "RPBE": [1.19, 1.19, 6.9, 9.0, 10.4], "log10_prefactor": 19.4}, {"step": "C* + O* → CO*", "times": "3/2", "rev-vdW-DF2": [2.1, 2.48, -13.2, -8.5, -5.3], "r²SCAN+rVV10": [2.29, 2.44, -12.7, -8.1, -5.0], "optB88-vdW": [2.22, 2.59, -14.3, -9.5, -6.1], "RPBE": [2.15, 2.65, -14.9, -10.0, -6.5], "bonds_at_the_saddle": "C–O 1.87 Å", "log10_prefactor": 13.3}, {"step": "CO* → CO(g)", "times": "3/2", "rev-vdW-DF2": [0.82, 0.82, 8.5, 10.0, 10.9], "r²SCAN+rVV10": [0.8, 0.8, 8.7, 10.1, 11.1], "optB88-vdW": [0.87, 0.87, 7.9, 9.5, 10.5], "RPBE": [0.22, 0.22, 13.0, 13.1, 13.1], "log10_prefactor": 17.1}, {"step": "2 H* → H2*", "rev-vdW-DF2": [0.13, 0.76, 5.3, 6.6, 7.6], "r²SCAN+rVV10": [0.1, 0.66, 6.5, 7.6, 8.4], "optB88-vdW": [0.22, 0.9, 3.9, 5.5, 6.6], "RPBE": [0.07, 0.81, 4.8, 6.2, 7.2], "bonds_at_the_saddle": "H–H 1.10 Å", "log10_prefactor": 13.3}, {"step": "H2* → H2(g)", "rev-vdW-DF2": [0.05, 0.05, 11.3, 11.2, 11.2], "r²SCAN+rVV10": [0.05, 0.05, 11.3, 11.3, 11.2], "optB88-vdW": [0.06, 0.06, 11.2, 11.1, 11.1], "RPBE": [-0.01, 0.0, 12.0, 11.8, 11.6], "log10_prefactor": 11.7}, {"step": "Cu* → Cu(s)", "reaction_energy_eV": {"rev-vdW-DF2": -0.4, "r²SCAN+rVV10": -0.4, "optB88-vdW": -0.36, "RPBE": -0.32}}, {"step": "9/14 CuAl2(s) → 1/14 Cu9Al4(s) + Al*", "times": "4/9", "reaction_energy_eV": {"rev-vdW-DF2": 0.19, "r²SCAN+rVV10": 0.25, "optB88-vdW": 0.14, "RPBE": 0.15}}, {"step": "4 Cu(s) + Al* → Cu4Al(s)", "times": "1/4", "reaction_energy_eV": {"rev-vdW-DF2": -0.63, "r²SCAN+rVV10": -0.77, "optB88-vdW": -0.58, "RPBE": -0.64}}, {"step": "9/7 Cu4Al(s) + Al* → 4/7 Cu9Al4(s)", "times": "0.1944", "reaction_energy_eV": {"rev-vdW-DF2": -0.9, "r²SCAN+rVV10": -1.09, "optB88-vdW": -0.78, "RPBE": -0.82}}]}, {"dose": "Al(CH3CH(CH2)CH3)3", "sum": "1/7 Cu9Al4(s) + 2 Al(CH3CH(CH2)CH3)3(g) + 1/2 C2* + O* → 9/7 CuAl2(s) + 6 CH3C(CH2)CH3(g) + CO(g) + 3 H2(g)", "steps": [{"step": "Al(CH3CH(CH2)CH3)3(g) → Al(CH3CH(CH2)CH3)3*", "times": "2", "rev-vdW-DF2": [-1.32, 0.0, 4.8, 4.7, 4.7], "r²SCAN+rVV10": [-1.38, 0.0, 4.8, 4.7, 4.7], "optB88-vdW": [-1.46, 0.0, 4.8, 4.7, 4.7], "RPBE": [0.31, 0.31, -4.7, -4.0, -3.4]}, {"step": "Al(CH3CH(CH2)CH3)3* → Al(CH3CH(CH2)CH3)2* + CH3CH(CH2)CH3*", "times": "2", "note": "Its lowest proposed path had no saddle. Any further barrier is the height of a pose on that path over the lowest one.", "rev-vdW-DF2": [-0.23, 9.6, 10.0, 10.3], "r²SCAN+rVV10": [-0.08, 0.19, 10.0, 10.4, 10.6], "optB88-vdW": [-0.27, 0.32, 8.7, 9.2, 9.6], "RPBE": [-0.52, 0.48, 7.0, 7.9, 8.5], "log10_prefactor": 12.1}, {"step": "Al(CH3CH(CH2)CH3)2* → Al(CH3CH(CH2)CH3)* + CH3CH(CH2)CH3*", "times": "2", "rev-vdW-DF2": [-0.12, 0.18, 10.3, 10.7, 10.9], "r²SCAN+rVV10": [-0.23, 0.08, 11.3, 11.5, 11.6], "optB88-vdW": [-0.02, 0.28, 9.3, 9.8, 10.2], "RPBE": [-0.29, 0.18, 10.3, 10.6, 10.9], "bonds_at_the_saddle": "Al–C 2.84 Å", "log10_prefactor": 12.2}, {"step": "Al(CH3CH(CH2)CH3)* → Al* + CH3CH(CH2)CH3*", "times": "2", "rev-vdW-DF2": [-0.18, 0.36, 8.5, 9.2, 9.6], "r²SCAN+rVV10": [-0.03, 0.47, 7.3, 8.2, 8.8], "optB88-vdW": [-0.22, 0.37, 8.5, 9.1, 9.6], "RPBE": [-0.14, 0.5, 7.0, 7.9, 8.6], "bonds_at_the_saddle": "Al–C 2.35 Å", "log10_prefactor": 12.4}, {"step": "CH3CH(CH2)CH3* → CH3C(CH2)CH3* + H*", "times": "6", "rev-vdW-DF2": [0.27, 0.9, 4.7, 6.2, 7.2], "r²SCAN+rVV10": [0.19, 0.96, 4.0, 5.6, 6.7], "optB88-vdW": [0.22, 0.9, 4.7, 6.2, 7.2], "RPBE": [0.54, 1.03, 3.3, 5.0, 6.2], "bonds_at_the_saddle": "C–H 1.97 Å", "log10_prefactor": 14.1}, {"step": "CH3C(CH2)CH3* → CH3C(CH2)CH3(g)", "times": "6", "rev-vdW-DF2": [0.97, 0.97, 7.5, 9.2, 10.4], "r²SCAN+rVV10": [1.15, 1.15, 5.6, 7.7, 9.1], "optB88-vdW": [1.04, 1.04, 6.8, 8.6, 9.9], "RPBE": [0.12, 0.12, 13.0, 13.1, 13.1], "log10_prefactor": 17.8}, {"step": "1/5 Cu9Al4(s) + Al* → 9/5 CuAl(s)", "times": "5/7", "reaction_energy_eV": {"rev-vdW-DF2": -0.31, "r²SCAN+rVV10": -0.42, "optB88-vdW": -0.28, "RPBE": -0.26}}, {"step": "CuAl(s) + Al* → CuAl2(s)", "times": "9/7", "reaction_energy_eV": {"rev-vdW-DF2": -0.12, "r²SCAN+rVV10": -0.16, "optB88-vdW": -0.06, "RPBE": -0.08}}, {"step": "C2* → 2 C*", "times": "1/2", "rev-vdW-DF2": [0.25, 2.01, -7.7, -4.0, -1.4], "r²SCAN+rVV10": [0.33, 2.04, -8.1, -4.3, -1.7], "optB88-vdW": [0.17, 1.96, -7.1, -3.6, -1.0], "RPBE": [-0.02, 2.04, -8.1, -4.3, -1.7], "bonds_at_the_saddle": "C–C 2.27 Å", "log10_prefactor": 13.6}, {"step": "C* + O* → CO*", "values": "as above"}, {"step": "CO* → CO(g)", "values": "as above"}, {"step": "2 H* → H2*", "times": "3", "values": "as above"}, {"step": "H2* → H2(g)", "times": "3", "values": "as above"}]}]}, "competing_reactions": {"fastest_steps_of_each_reactant_and_ligand": {"Cu(acac)2*": [{"step": "Cu(acac)2* → Cu(acac)* + acac*, with no saddle by assumption", "values": "as above"}, {"step": "Cu(acac)2* → Cu(acac)* + acac*", "rev-vdW-DF2": [-1.49, 0.43, 8.3, 9.1, 9.7], "r²SCAN+rVV10": [-1.41, 0.55, 7.1, 8.1, 8.8], "optB88-vdW": [-1.62, 0.45, 8.2, 9.0, 9.6], "RPBE": [-1.33, 0.27, 10.0, 10.5, 10.9], "bonds_at_the_saddle": "Cu–O 2.38 Å", "log10_prefactor": 12.9}, {"step": "Cu(acac)2* → Cu(CH3C(O)CHC(CH2)O)(acac)* + H*", "rev-vdW-DF2": [-0.53, 1.11, 3.1, 4.9, 6.2], "r²SCAN+rVV10": [-0.35, 1.38, 0.3, 2.6, 4.2], "optB88-vdW": [-0.65, 1.16, 2.6, 4.5, 5.8], "RPBE": [-0.37, 0.87, 5.7, 7.1, 8.0], "bonds_at_the_saddle": "C–H 1.62 Å", "log10_prefactor": 14.7}, {"step": "Cu(acac)2* → Cu(acac)2(g)", "rev-vdW-DF2": [4.62, 4.62, -29.0, -20.4, -14.5], "r²SCAN+rVV10": [4.73, 4.73, -30.2, -21.4, -15.3], "optB88-vdW": [4.96, 4.96, -32.6, -23.4, -17.0], "RPBE": [2.21, 2.21, -3.3, 0.8, 3.6], "log10_prefactor": 20.2}], "Al(CH3CH(CH2)CH3)3*": [{"step": "Al(CH3CH(CH2)CH3)3* → Al(CH3CH(CH2)CH3)2* + CH3CH(CH2)CH3*", "values": "as above"}, {"step": "Al(CH3CH(CH2)CH3)3* → Al(CH3CH(CH2)CH3)3(g)", "rev-vdW-DF2": [1.32, 1.32, 5.2, 7.5, 9.1], "r²SCAN+rVV10": [1.38, 1.38, 4.5, 6.9, 8.6], "optB88-vdW": [1.46, 1.46, 3.7, 6.3, 8.0], "RPBE": [-0.31, 0.0, 13.0, 13.1, 13.1], "log10_prefactor": 19.1}], "acac*": [{"step": "acac* → CH3CCHC(CH3)O* + O*", "values": "as above"}, {"step": "acac* → CH3C(O)CHC(CH2)O* + H*", "rev-vdW-DF2": [-0.05, 1.12, 2.3, 4.1, 5.3], "r²SCAN+rVV10": [0.03, 1.3, 0.5, 2.5, 4.0], "optB88-vdW": [-0.07, 1.08, 2.8, 4.5, 5.7], "RPBE": [0.06, 1.22, 1.3, 3.2, 4.6], "bonds_at_the_saddle": "C–H 1.75 Å", "log10_prefactor": 14.0}], "CH3CH(CH2)CH3*": [{"step": "CH3CH(CH2)CH3* → CH3C(CH2)CH3* + H*", "values": "as above"}]}, "the_precursor_alone": {"about": "One dose and purge of the precursor on the clean face at 400 °C, in rev-vdW-DF2's simulation.", "gases_given_off_less_taken_up_per_nm2": {"H2(g)": 12, "CH2CCHCCH(g)": 8.2, "Cu(acac)2(g)": -5.2}, "left_on_each_nm2": {"O*": 16, "Al(acac)*": 2.3, "Al*": 0.73, "Cu*": 0.18}, "one_of_its_routes": "3 CuAl2(s) + Cu(acac)2(g) → 4 CuAl(s) + 2 Al(acac)*", "steps": [{"step": "Cu(acac)2(g) → Cu(acac)2*", "values": "as above"}, {"step": "Cu(acac)2* → Cu(acac)* + acac*, with no saddle by assumption", "values": "as above"}, {"step": "Cu(acac)* → Cu* + acac*", "values": "as above"}, {"step": "Cu* → Cu(s)", "values": "as above"}, {"step": "CuAl2(s) → CuAl(s) + Al*", "times": "3", "reaction_energy_eV": {"rev-vdW-DF2": 0.12, "r²SCAN+rVV10": 0.16, "optB88-vdW": 0.06, "RPBE": 0.08}}, {"step": "Al* + acac* → Al(acac)*", "times": "2", "note": "Its top is the highest of several saddles.", "rev-vdW-DF2": [0.39, 1.02, 2.3, 4.2, 5.5], "r²SCAN+rVV10": [0.44, 1.2, 0.3, 2.6, 4.1], "optB88-vdW": [0.34, 1.01, 2.4, 4.3, 5.6], "RPBE": [0.58, 1.2, 0.3, 2.6, 4.1], "bonds_at_the_saddle": "Al–O 2.36 Å", "log10_prefactor": 13.1}, {"step": "Cu(s) + Al* → CuAl(s)", "reaction_energy_eV": {"rev-vdW-DF2": -0.51, "r²SCAN+rVV10": -0.64, "optB88-vdW": -0.46, "RPBE": -0.46}}]}, "by_thermodynamics": {"about": "Each reactant's most favourable overall reaction by itself or with the film, whatever its rate, among the calculated solids and this network's gases, by rev-vdW-DF2's free energy at 300 °C.", "Cu(acac)2": {"reaction": "17 CuAl2(s) + Cu(acac)2(g) → 4/3 Al2O3(s) + 10/3 Al4C3(s) + 18 CuAl(s) + 7 H2(g)", "electronic energy, and free energy at 200, 300 and 400 °C with each gas at 1 bar, in eV": {"rev-vdW-DF2": [-17.34, -20.57, -20.88, -21.2], "r²SCAN+rVV10": [-19.8, -23.02, -23.34, -23.66], "optB88-vdW": [-19.95, -23.18, -23.49, -23.81], "RPBE": [-11.14, -14.36, -14.67, -14.99]}, "agreement": "The functionals agree on the sign at 300 °C, where they differ by up to 8.82 eV, or 43% of its mean size."}, "Al(CH3CH(CH2)CH3)3": {"reaction": "15 CuAl2(s) + Al(CH3CH(CH2)CH3)3(g) → 4 Al4C3(s) + 15 CuAl(s) + 27/2 H2(g)", "electronic energy, and free energy at 200, 300 and 400 °C with each gas at 1 bar, in eV": {"rev-vdW-DF2": [-0.11, -8.96, -10.18, -11.41], "r²SCAN+rVV10": [-1.22, -10.07, -11.29, -12.53], "optB88-vdW": [-2.21, -11.07, -12.28, -13.52], "RPBE": [4.14, -4.71, -5.93, -7.16]}, "agreement": "The functionals agree on the sign at 300 °C, where they differ by up to 6.35 eV, or 64% of its mean size."}}, "decomposition_in_the_gas": {"method": "Single points in Gaussian bases in our DFT code, on PBE0-D3(BJ) structures, for the single steps that a search with the learned potential OrbMol-v2 found likeliest. Saddles have transition-state theory's rates, and bonds that break without one a ceiling, from rejoining at every collision. The rates are for 10 Pa of the vapour in 100 Pa of N2, and are forward ones alone, so less is lost where the products rejoin. Surfaces, chains and routes of several steps aren't counted, and can be far faster. Against 5 measured rates of silanes' and aluminium alkyls' eliminations at high pressure, the rates were off by a mean factor of 18.1 in ωB97M-V, 19.8 in PBE0-D3(BJ) and 86.0 in r²SCAN-D4. As free-energy barriers, in ωB97M-V, 8 differences between them of over 0.2 eV (0.68 on average) were 29% off, and 100% had the right sign. So ωB97M-V missed our pass mark (tenfold, with differences under 50% off and 85% right in sign). No transition metal's rate was checked, nor the slowing at low pressure. These rates aren't in the simulation.", "Cu(acac)2": {"fastest_at_400_°C": "Cu(acac)2 → Cu(acac) + acac", "log10 of a ceiling on the calculated channels' forward rate per second at 200, 300 and 400 °C": {"ωB97M-V": [-11.2, -6.0, -2.1], "PBE0-D3(BJ)": [-11.6, -6.8, -3.0], "r²SCAN-D4": [-8.2, -4.2, -1.4], "ωB97M(2)": [-9.2, -4.1, -0.4]}}, "Al(CH3CH(CH2)CH3)3": {"fastest_at_400_°C": "Al(CH3CH(CH2)CH3)3 → AlH(CH3CH(CH2)CH3)2 + CH3C(CH2)CH3", "doubts": ["Some of these results are doubtful; see the notes after them."], "log10 of the calculated channels' forward rate per second at 200, 300 and 400 °C": {"ωB97M-V": [1.4, 3.6, 5.1], "PBE0-D3(BJ)": [2.2, 4.3, 5.7], "r²SCAN-D4": [3.6, 5.4, 6.4], "ωB97M(2)": [1.1, 3.3, 4.9], "CCSD(T)": [1.1, 3.3, 4.9]}, "notes_on_the_results": {"doubts": ["This molecule is one of the check's. At 140 °C and high pressure, ωB97M-V's rate for single molecules is 280 times too fast."]}}}}, "simulated_growth": {"about": "Simulated every 25 °C. Growth is the metal's atoms a nm² in the last cycle, and counts from 0.15. It's unlimited, as in chemical vapour deposition, if it's over 30 or if a dose of the precursor by itself still deposits over a quarter as much after 200 to 1,900 s of it, on the shared steps, which lack any traps or routes that this cycle's add. That deposit may then still be changing, by tenfold or more. What one reactant deposits otherwise is named at about that share, and etching is a net loss of the metal. Such rates assume an endless supply of gas. Self-limited growth needn't be saturated, since the cycle may clear the residues that stop a reactant by itself. A window is where growth is self-limited, the metal's share of the deposit is within 9 at.% of the film's, the precursor doesn't go on depositing with its residues, and no foreign solid is named. One is named only if it's favoured at the end of every dose (in unlimited growth, of the precursor's), among the elements and the incomplete set of compounds, nearly all binary, that were calculated. The face also has to hold over one atom a nm² of each of its foreign elements, even if only in whole ligands, so a solid may be favoured within a window too. Of several, the one that gains most for each of its atoms is named, though another may be more stable. All four functionals put every checked deposition from a halide, a carbonyl or RuO4 too far uphill, by about half of its enthalpy's mean size, so a lack of growth, or etching, may be false even where they agree.", "doubt": "As the precursor lands, a ligand already lets go of much of its hold on the metal, so its binding includes that, and its first barriers aren't those of the whole molecule. Whether a search finds such a form is partly chance, and can make similar precursors' binding differ by over 2 eV. The precursor's carbon has no sink in the model's main runs, so any that stays shuts the face, and limits the growth by assumption. A lack of deposition by the precursor alone, or a window's upper end, is therefore no sign that it's stable. In the other limit, if its carbon can also become graphite with no barrier, which may be too easy, the precursor alone still stops up to 650 °C in rev-vdW-DF2. Other residues, or fragments that don't reach bare C, can still shut the face, so that is no sign of stability either. Near or below the simulated amounts of O*, DFT's layers rebuild the face or react, so their saturation is unsure, and a real face may go on reacting.", "rev-vdW-DF2": {"outcomes": {"50 to 275 °C": "no growth of CuAl2, with solid Al2O3 favoured; the co-reactant by itself, from the clean face, goes on depositing its own metal", "300 to 450 °C": "no growth of CuAl2, with solid C favoured; the co-reactant by itself, from the clean face, goes on depositing its own metal", "475 to 650 °C": "the cycles deposit an excess of the co-reactant's metal, with solid Al2O3 favoured; the co-reactant by itself, from the clean face, goes on depositing its own metal"}, "°C": [100, 150, 200, 250, 300, 350, 400], "Cu in a cycle": [0.005, 0, 0, 0, 0, 0, 0], "Al in a cycle": [0, 0, 0, 0, 0, 0, 0], "Cu from the precursor alone, with no sink for its carbon": [0, 0, 0, 0, 0, 0, 0], "Cu from the precursor alone, if its residues can form solids, and its carbon graphite, with no barrier": [0, 0, 0, 0, 0, 0, 0], "atoms from Al(CH3CH(CH2)CH3)3 alone, in one dose after a long exposure of the clean face": [3500, 58000, 550000, 3400000, 7800000, 7400000, 6700000], "still_changing_in_the_last_cycle": "125, 525 and 575 to 650 °C", "earlier_cycles_that_did_grow_where_the_last_doesn't,_if_ten_or_more": {"150 °C": 10}, "C left in broken ligands by its first dose": [12, 10, 0, 0, 0, 0, 0], "at_400_°C_where_the_cycles_give_no_growth": {"left_on_each_nm2": {"O*": 16, "Al(acac)*": 2.2, "Al*": 0.74, "Cu*": 0.18}, "most_limiting_step": "None was confirmed. Making acac* → CH3CCHC(CH3)O* + O* ten times faster both ways raises the growth a few cycles later from 2.2e-07 to 1.6e-06, the most of 22 tried that pile up no residue, but that gain fades. Over the last 20 of 200 more cycles the mean growth is 1.2e-07 with that haste, and 8.8e-08 without. No other step was followed so long."}}, "r²SCAN+rVV10": {"outcomes": {"50 to 275 °C": "no growth of CuAl2, with solid Al2O3 favoured; the co-reactant by itself, from the clean face, goes on depositing its own metal", "300 to 500 °C": "no growth of CuAl2, with solid C favoured; the co-reactant by itself, from the clean face, goes on depositing its own metal", "525 to 650 °C": "no growth of CuAl2, with solid Al2O3 favoured; the co-reactant by itself, from the clean face, goes on depositing its own metal"}, "°C": [100, 150, 200, 250, 300, 350, 400], "Cu in a cycle": [0, 0.012, 0, 0, 0, 0, 0], "Al in a cycle": [0, 0, 0, 0, 0, 0, 0], "Cu from the precursor alone, with no sink for its carbon": [0, 0.011, 0, 0, 0, 0, 0], "Cu from the precursor alone, if its residues can form solids, and its carbon graphite, with no barrier": [0, 0.011, 0, 0, 0, 0, 0], "atoms from Al(CH3CH(CH2)CH3)3 alone, in one dose after a long exposure of the clean face": [590, 12000, 28000, 150000, 840000, 3200000, 6400000], "still_changing_in_the_last_cycle": "500 °C", "C left in broken ligands by its first dose": [12, 12, 10, 0, 0, 0, 0.016], "at_400_°C_where_the_cycles_give_no_growth": {"left_on_each_nm2": {"O*": 16, "Al(acac)*": 2.2, "Al*": 0.38}, "most_limiting_step": "None was confirmed. Making acac* → CH3CCHC(CH3)O* + O* ten times faster both ways raises the growth a few cycles later from 6.4e-08 to 5e-07, the most of 25 tried that pile up no residue, but that gain fades. Over the last 20 of 200 more cycles the mean growth is 4.2e-08 with that haste, and 2.8e-08 without. No other step was followed so long."}}, "optB88-vdW": {"outcomes": {"50 to 300 °C": "no growth of CuAl2, with solid Al2O3 favoured; the co-reactant by itself, from the clean face, goes on depositing its own metal", "325 to 525 °C": "no growth of CuAl2, with solid C favoured; the co-reactant by itself, from the clean face, goes on depositing its own metal", "550 to 575 °C": "no growth of CuAl2, with solid Al2O3 favoured; the co-reactant by itself, from the clean face, goes on depositing its own metal", "600 to 650 °C": "the cycles deposit an excess of the co-reactant's metal, with solid Al2O3 favoured; the co-reactant by itself, from the clean face, goes on depositing its own metal"}, "°C": [100, 150, 200, 250, 300, 350, 400], "Cu in a cycle": [0, 0, 0, 0, 0, 0, 0], "Al in a cycle": [0, 0, 0, 0, 0, 0, 0], "Cu from the precursor alone, with no sink for its carbon": [0, 0, 0, 0, 0, 0, 0], "Cu from the precursor alone, if its residues can form solids, and its carbon graphite, with no barrier": [0, 0, 0, 0, 0, 0, 0], "atoms from Al(CH3CH(CH2)CH3)3 alone, in one dose after a long exposure of the clean face": [1800, 32000, 320000, 2100000, 7800000, 7400000, 7000000], "still_changing_in_the_last_cycle": "125 and 575 to 600 °C", "earlier_cycles_that_did_grow_where_the_last_doesn't,_if_ten_or_more": {"150 °C": 11}, "C left in broken ligands by its first dose": [12, 11, 0, 0, 0, 0, 0], "at_400_°C_where_the_cycles_give_no_growth": {"left_on_each_nm2": {"O*": 16, "Al(acac)*": 2.3, "Al*": 0.76, "Cu*": 0.39}, "most_limiting_step": "None was confirmed. Making acac* → CH3CCHC(CH3)O* + O* ten times faster both ways raises the growth a few cycles later from 9.5e-07 to 3.8e-06, the most of 1 tried that pile up no residue, but that gain fades. Over the last 20 of 200 more cycles the mean growth is 4e-07 with that haste, and 4.1e-07 without. No other step was followed so long."}}, "RPBE": {"outcomes": {"50 to 650 °C": "no growth of CuAl2, with solid Al2O3 favoured"}, "°C": [100, 150, 200, 250, 300, 350, 400], "Cu in a cycle": [0, 0.0077, 0, 0, 0, 0, 0], "Al in a cycle": [0, 0, 0, 0, 0, 0, 0], "Cu from the precursor alone, with no sink for its carbon": [0, 0.0052, 0, 0, 0, 0, 0], "Cu from the precursor alone, if its residues can form solids, and its carbon graphite, with no barrier": [0, 0.0052, 0, 0, 0, 0, 0], "C left in broken ligands by its first dose": [10, 10, 8.7, 0, 0, 0, 0], "at_400_°C_where_the_cycles_give_no_growth": {"left_on_each_nm2": {"O*": 11, "Al*": 2.6, "Cu*": 0.39}, "most_limiting_step": "The face is still slowly filling with O, of which the doses remove less than they bring."}}, "rev-vdW-DF2, if every adsorbate crowds every other": {"50 to 650 °C": "no growth of CuAl2, with solid Al2O3 favoured; the co-reactant by itself, from the clean face, goes on depositing its own metal"}}, "one_simulated_cycle": {"about": "Cycle 100 of rev-vdW-DF2's simulation at 400 °C, on each nm². Only the largest amounts are given.", "doses": [{"dose": "Cu(acac)2", "gases_given_off_less_taken_up": {}, "left_after_its_purge": {"O*": 16, "Al(acac)*": 2.2, "Al*": 0.74, "Cu*": 0.18}, "change_in_solids": {}}, {"dose": "Al(CH3CH(CH2)CH3)3", "gases_given_off_less_taken_up": {}, "left_after_its_purge": {"O*": 16, "Al(acac)*": 2.2, "Al*": 0.74, "Cu*": 0.18}, "change_in_solids": {}}]}, "simulated_window_up_to_400_°C": {"rev-vdW-DF2": "none", "r²SCAN+rVV10": "none", "optB88-vdW": "none", "RPBE": "none", "agreement": "No functional has one.", "rev-vdW-DF2, if every adsorbate crowds every other": "none"}}